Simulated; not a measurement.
{"formula": "Y6NiRu", "space_group": "Pmc2_1", "property": "relaxed structure and formation energy", "method": {"name": "r²SCAN", "program": "dft", "known_error": "On alloys and other crystals with few anions or none in our tests, it missed measured formation enthalpies by 0.05 eV per atom and volumes by 1.5% on average. Its competing phases and elements may have used any of our builds. Put on one zero, their energies agreed within 0.13 meV per atom in nine of ten, but about one magnetic run in fifty ended in another state."}, "notes": ["A learned potential took the relaxation's first steps, and DFT finished it. No distortion of lower symmetry was looked for, except any that an order of spins or orbitals brings, so the crystal may be unstable against one.", "The hull is built from a list of measured and predicted phases of these elements, in the same method. Most of those were relaxed by a learned potential and then loosely by DFT, which in a few left the potential's cell as it was.", "In our tests the cohesive energies of 22 transition metals missed by 0.4 eV per atom on average, and a compound carries its elements' errors in proportion.", "The states at the Fermi level are averaged over about 0.1 eV.", "A label such as Y1 counts that element's sites, in the structure's order.", "The formation energy is relative to hcp Y (ferromagnetic in r²SCAN, unlike the real metal; the moments lower that metal by about 40 meV per Y atom), ferromagnetic fcc Ni and hcp Ru.", "Our list of phases has no other structure of this formula, so none was compared."], "caution": "Some of these results are doubtful; see the notes after them.", "values": {"formation_energy_eV_per_atom": -0.235, "energy_above_hull_meV_per_atom": 14, "cohesive_energy_eV_per_atom": 4.69, "band_gap_eV": 0.0, "states_at_fermi_level_per_eV_per_atom": 1.12, "unenhanced_sommerfeld_coefficient_mJ_per_K2_per_mol_of_atoms": 2.64, "density_g_per_cm3": 5.37, "volume_Å3_per_atom": 26.81, "magnetic_order": "ferromagnetic", "kind_of_order_is_decided_in_this_method": false, "net_moment_μB_per_formula_unit": 0.25, "dimensions_of_bonding": 3, "is_polar": true, "nearest_neighbours_Å": {"Y–Ru": 2.68, "Y–Ni": 2.76}, "neighbours": {"Y1": "2 Ni at 2.76 and 2.84 Å (139° apart) and 10 Y at 3.57 to 3.82 Å", "Y2": "2 Ru at 2.68 and 2.78 Å (137° apart) and 6 Y (2 at 3.51, 2 at 3.58 and 2 at 3.60 Å)", "Y3": "2 Ni at 2.79 and 2.89 Å (100° apart), 1 Ru at 3.30 Å and 10 Y at 3.48 to 3.72 Å", "Y4": "2 Ru at 2.82 and 2.93 Å (103° apart), 1 Ni at 3.38 Å and 10 Y at 3.43 to 3.72 Å", "Ni": "8 Y (6 at 2.76 to 2.89 and 2 at 3.38 Å)", "Ru": "8 Y (6 at 2.68 to 2.93 and 2 at 3.30 Å)"}, "lowest_mixture_of_other_formulas": [{"formula": "Y3Ni", "space_group": "Pnma", "share_of_atoms": 0.5, "formation_energy_eV_per_atom": -0.206, "structure_is_from": "the Materials Project"}, {"formula": "Y3Ru", "space_group": "Pnma", "share_of_atoms": 0.5, "formation_energy_eV_per_atom": -0.293, "structure_is_from": "the Materials Project"}], "energy_above_that_mixture_meV_per_atom": 14}, "structure": {"cell": {"a": 9.445, "b": 6.392, "c": 7.105}, "sites": [["Y", "2a", 0, 0.1095, 0], ["Y", "2b", 0.5, 0.3851, 0.0843], ["Y", "4c", 0.1841, 0.4255, 0.3653], ["Y", "4c", 0.3186, 0.0702, 0.7165], ["Ni", "2a", 0, 0.3016, 0.6516], ["Ru", "2b", 0.5, 0.2156, 0.4292]], "relaxed_in": "r²SCAN", "before_relaxation": {"source": "a guess, made by putting other elements into another crystal's structure, and relaxing or resizing it with learned potentials", "space_group": "Pmc2_1", "cell": {"a": 9.388, "b": 6.36, "c": 7.136}, "sites": [["Y", "2a", 0, 0.1104, 0], ["Y", "2b", 0.5, 0.3831, 0.0864], ["Y", "4c", 0.1842, 0.4245, 0.3684], ["Y", "4c", 0.3177, 0.0726, 0.7177], ["Ni", "2a", 0, 0.2986, 0.6564], ["Ru", "2b", 0.5, 0.2148, 0.4324]]}}, "notes_on_the_results": {"notes": ["Its moments are too faint for the states to be ranked, so the kind of order isn't decided.", "The relaxed crystal is itself among the listed phases, one built by analogy with a form of Y₆CoNi.", "DFT often gives a metal weak moments that the real one lacks, so this one's may not be real."]}, "run_times": {"relaxation_and_ground_state": ["The learned potential PET-OMat, first guess at the structure, which DFT may not use (16 atoms): 14 s on 4 vCPUs (AMD EPYC).", "r²SCAN single point, 2 runs (16 atoms): 30 s (96 k-points, light settings) and 74 s (24 k-points, spin-polarised) on 4 vCPUs (AMD EPYC).", "r²SCAN single point, 11 runs (16 atoms, spin-polarised): from 32 s to 2.0 min (both of those: 96 k-points, light settings) on 16 vCPUs (AMD EPYC), summing to 11 min.", "r²SCAN relaxation (16 atoms, 96 k-points, spin-polarised, 5 steps): 95 s on 16 vCPUs (AMD EPYC).", "r²SCAN single point with band energies (16 atoms, 240 k-points, bands at 126 k-points, spin-polarised): 2.9 min on 16 vCPUs (AMD EPYC).", "Together these used 4.2 vCPU-hours."]}}